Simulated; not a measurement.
{"formula": "BaCO3", "space_group": "Pnma", "property": "relaxed structure and ground state", "method": {"name": "revPBE", "program": "dft", "in_general": "The crystal is relaxed with density functional theory in a plane-wave PAW code, using revPBE, a GGA functional, with spin. DFT starts from a learned potential's guess (PET-MAD or PET-OMat) where that lies near the starting structure, and from the starting structure too where the guess goes far. A few collinear magnetic orders are tried wherever a moment survives, and the relaxation keeps the starting symmetry unless such an order lowers it. All this is at 0 K, for perfectly ordered crystals, without zero-point energy, spin–orbit coupling, a Hubbard U or long-range dispersion forces."}, "values": {"volume_Å3_per_atom": 16.43, "density_g_per_cm3": 3.99, "formation_energy_eV_per_atom": -2.17, "band_gap_eV": 4.58, "least_direct_gap_eV": 4.58, "magnetic_order": "none"}, "structure": {"cell": {"a": 6.748, "b": 5.4, "c": 9.02}, "sites": [["Ba", "4c", 0.2461, 0.25, 0.0836], ["C", "4c", 0.0765, 0.25, 0.7432], ["O", "4c", 0.0831, 0.25, 0.5989], ["O", "8d", 0.0772, 0.041, 0.8156]], "relaxed_in": "revPBE", "starting_structure": "a measured one from the Crystallography Open Database", "before_relaxation": {"space_group": "Pnma", "cell": {"a": 6.434, "b": 5.315, "c": 8.904}, "sites": [["Ba", "4c", 0.2456, 0.25, 0.0836], ["C", "4c", 0.0783, 0.25, 0.7444], ["O", "4c", 0.0894, 0.25, 0.5989], ["O", "8d", 0.082, 0.0399, 0.8168]]}}, "measured": ["Measured at an unlisted temperature: a = 6.434 Å, b = 5.315 Å and c = 8.904 Å (Antao and Hassan, The Canadian Mineralogist, 2009; COD 9013804). The relaxed volume is 8.0% larger. In the measured cell, the relaxed fractional coordinates put every atom within 0.05 Å of its measured place."], "notes_on_the_results": {"notes": ["Relaxed BaCO₃: space group Pnma, 20 atoms in the primitive cell, 16.43 Å³ per atom, 3.99 g/cm³", "Neighbours: Ba has 9 O at 2.81 to 2.94 Å. C has 3 O at 1.30 Å. O1 has 1 C at 1.30 Å and 3 Ba (1 at 2.81 and 2 at 2.94 Å). O2 has 1 C at 1.30 Å and 3 Ba (1 at 2.84, 1 at 2.88 and 1 at 2.90 Å). The shortest Ba–C distance is 3.28 Å.", "Formation energy: −2.170 eV per atom, from bcc Ba (space group Im-3m), graphite (space group P6_3/mmc) and O₂ molecules.", "Magnetism: no moments survive from a start with parallel spins.", "Band gap (revPBE): 4.58 eV, direct, at Γ."]}, "run_times": {"this_calculation": ["revPBE single point, 2 runs (20 atoms): 7 s (36 k-points, spin-polarised) and 9 s (120 k-points) on 4 vCPUs (AMD EPYC).", "revPBE relaxation (20 atoms, 36 k-points, 7 steps): 15 s on 4 vCPUs (AMD EPYC).", "revPBE single point with band energies (20 atoms, 36 k-points, bands at 56 k-points): 11 s on 16 vCPUs (Intel Xeon).", "revPBE single point with band energies (20 atoms, 36 k-points, bands at 12 k-points): 6 s on 4 vCPUs (AMD EPYC).", "Together these used 5.4 vCPU-minutes."]}}